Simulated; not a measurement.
{"formula": "UNb3O10", "space_group": "Fddd", "property": "relaxed structure and formation energy", "method": {"name": "r²SCAN+U (U = 1 eV on uranium)", "program": "dft", "known_error": "On oxides and halides of Ce and uranium in our tests, it missed measured formation enthalpies by 0.04 eV per atom on average. Its competing phases and elements may have used any of our builds."}, "notes": ["The values with spin–orbit coupling rest on a further run, with no atom moved and the spins started along c. All the others leave it out.", "The energies of the metals with a U, and of O₂, F₂ and Cl₂, each have a shift that is fitted to measured formation enthalpies.", "A label such as Nb1 counts that element's sites, in the structure's order.", "Our list of phases has no other structure of this formula, so none was compared.", "The moments on uranium are the spins alone, without the orbital moment, which opposes the spin and is usually as large or larger. The real moments on uranium, and their order, may be quite different, or they may vanish.", "Uranium has no stable isotope, so this crystal is radioactive.", "The formation energy isn't corrected for spin–orbit coupling.", "In our tests on UO₂, CeO₂ and CeF₃, the gap in r²SCAN+U was about 1 to 3 eV too narrow (against the measured gaps in Chen and Kaltsoyannis, J. Phys. Chem. C 126, 11426, 2022; Lukens et al., Chemical Science, 2023; and Itoh et al., Journal of Luminescence, 2009).", "With spin–orbit coupling a gap in r²SCAN+U is usually too narrow, so it needn't be nearer the real one than the gap without.", "r²SCAN+U can choose the wrong magnetic order, or give one to a crystal that really has none."], "caution": "Some of these results are doubtful; see the notes after them.", "values": {"formation_energy_eV_per_atom": -3.12, "energy_above_hull_meV_per_atom": 3, "band_gap_eV": 1.33, "gap_is_direct": true, "least_direct_gap_eV": 1.33, "density_g_per_cm3": 5.91, "volume_Å3_per_atom": 13.57, "magnetic_order": "ferromagnetic", "kind_of_order_is_decided_in_this_method": false, "net_moment_μB_per_formula_unit": 1.0, "band_gap_with_spin_orbit_eV": 1.2, "dimensions_of_bonding": 3, "is_polar": false, "nearest_neighbours_Å": {"Nb–O": 1.83, "U–O": 1.87}, "neighbours": {"U": "8 O (2 at 1.87, 2 at 2.60 and 4 at 2.61 Å, the nearest two 180° apart) [distorted UO₈ hexagonal bipyramid]", "Nb1": "6 O (4 at 1.96 and 2 at 1.98 Å) [NbO₆ octahedron, angles 84 to 96°]", "Nb2": "6 O (5 at 1.83 to 1.97 and 1 at 2.25 Å) [NbO₆ octahedron, uneven bonds, angles 83 to 96°]", "O1 and O4": "2 Nb at 1.96 to 1.97 Å (143 to 144° apart) and 1 U at 2.60 to 2.61 Å", "O2": "1 U at 1.87 Å and 1 Nb at 2.25 Å", "O3": "2 Nb at 1.83 and 1.98 Å (180° apart)"}, "shortest_distances_of_other_pairs_Å": {"U–Nb": 3.72, "Nb–Nb": 3.72}, "lowest_mixture_of_other_formulas": [{"formula": "Nb2O5", "space_group": "C2/c", "share_of_atoms": 0.5, "formation_energy_eV_per_atom": -2.995, "structure_is_from": "the Materials Project"}, {"formula": "UNbO5", "space_group": "Pcca", "share_of_atoms": 0.5, "formation_energy_eV_per_atom": -3.25, "structure_is_from": "the Materials Project"}], "energy_above_that_mixture_meV_per_atom": 3}, "measured": ["Measured at an unlisted temperature: a = 7.380 Å, b = 12.780 Å and c = 15.960 Å (Comptes Rendus Hebdomadaires des Seances de l'Academie des Sciences, Serie C, Sciences Chimiques 267, 481, 1968; COD 1001174). The relaxed volume is 1.0% larger. In the measured cell, the relaxed fractional coordinates put every atom within 0.18 Å of its measured place.", "Measured: volume 13.44 Å³/atom (diffraction)."], "structure": {"origin_choice": 2, "cell": {"a": 7.449, "b": 12.857, "c": 15.871}, "sites": [["U", "8a", 0.125, 0.125, 0.125], ["Nb", "8b", 0.125, 0.125, 0.625], ["Nb", "16g", 0.125, 0.125, 0.3849], ["O", "16f", 0.125, 0.3271, 0.125], ["O", "16g", 0.125, 0.125, 0.0071], ["O", "16g", 0.125, 0.125, 0.5004], ["O", "32h", 0.0712, 0.2735, 0.8779]], "relaxed_in": "r²SCAN+U (U = 1 eV on uranium)", "before_relaxation": {"source": "a measured one from the Crystallography Open Database", "space_group": "Fddd", "origin_choice": 2, "cell": {"a": 7.38, "b": 12.78, "c": 15.96}, "sites": [["U", "8a", 0.125, 0.125, 0.125], ["Nb", "8b", 0.125, 0.125, 0.625], ["Nb", "16g", 0.125, 0.125, 0.383], ["O", "16f", 0.125, 0.325, 0.125], ["O", "16g", 0.125, 0.125, 0.008], ["O", "16g", 0.125, 0.125, 0.505], ["O", "32h", 0.092, 0.275, 0.873]]}}, "notes_on_the_results": {"notes": ["DFT reaches this structure both by itself and after a learned potential has taken the relaxation's first steps. No distortion of lower symmetry was looked for, except any that an order of spins or orbitals brings, so the crystal may be unstable against one.", "The hull is built from a list of measured and predicted phases of these elements, in the same method. Most of those were relaxed by a learned potential and then loosely by DFT, which in a few left the potential's cell as it was. Where a further search of such a phase's structure and magnetic order ended lower and lowers the hull, that result counts.", "The lowest orders that were compared lie within 1 meV per magnetic atom of each other, so in this method the crystal would order only below about 10 K, if at all, unless other pairs of spins couple more strongly.", "Through its 8 O, U shares edges with 6 Nb, and corners with 2 Nb. Through its 6 O, Nb1 shares edges with 2 U, and corners with 6 Nb (Nb–O–Nb 143 to 180°). Through its 6 O, Nb2 shares edges with 2 U, and corners with 1 U and 5 Nb (Nb–O–Nb 143 to 180°).", "The formation energy is relative to uranium's fitted energy, bcc Nb and O₂'s fitted energy.", "The relaxed crystal is itself among the listed phases, one from the Materials Project, and the Materials Project or the COD lists a sample in its space group.", "The magnetic order is undecided, since the lowest states are too close to rank with confidence.", "Occupations of the f shells' natural orbitals, out of 1 for each spin, with U = 1 eV on uranium: U, majority 0.99, 0.46, 0.19 × 2, 0.08, 0.02, 0.01 and minority 0.40, 0.17 × 2, 0.07, 0.02, 0.01 × 2. These 5f orbitals are found without spin–orbit coupling, which would mix them, so the real states are combinations of them.", "The electrons with a U may settle in several states, and this is the lowest that a search found in this cell.", "The band gap is direct, at a point near k = (0, 0, 0.4). Both edges of the gap belong to the majority spin. The valence bands are as high at Γ, to within 0.01 eV. Here k is in the reciprocal axes of the conventional cell."]}, "run_times": {"relaxation_and_ground_state": ["The learned potential PET-OMat, first guess at the structure, which DFT may not use (28 atoms): 10 s on 4 vCPUs (Intel Xeon).", "r²SCAN+U single point, 11 runs (28 atoms): from 18 s (3×3×3 k-mesh, light settings) to 51 s (3×3×3 k-mesh, spin-polarised) on 4 vCPUs (AMD EPYC), summing to 7.3 min.", "r²SCAN+U single point, 6 runs (spin-polarised): from 31 s (56 atoms, 18 k-points, light settings) to 79 s (28 atoms, 5×5×5 k-mesh) on 16 vCPUs (AMD EPYC), summing to 4.6 min.", "r²SCAN+U search for the lowest filling of the orbitals, 3 runs (28 atoms, 2×2×2 k-mesh, spin-polarised, light settings): 21 s to 2.2 min each on 4 vCPUs (AMD EPYC), summing to 4.1 min.", "r²SCAN+U relaxation, 2 runs (28 atoms, spin-polarised): 81 s (3×3×3 k-mesh, 8 steps) and 3.3 min (63 k-points, 10 steps) on 16 vCPUs (AMD EPYC).", "r²SCAN+U single point with band energies, 3 runs (28 atoms, spin-polarised): from 24 s (16 k-points, bands at 13 k-points) to 51 s (5×5×5 k-mesh, bands at 65 k-points) on 16 vCPUs (AMD EPYC), summing to 2.0 min.", "r²SCAN+U+SOC single point with band energies, 2 runs (28 atoms, 16 k-points): 2.2 min (bands at 13 k-points) and 8.6 min (with a search for the band edges over many further k-points) on 16 vCPUs (AMD EPYC).", "Together these used 6.6 vCPU-hours."]}}